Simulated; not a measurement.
{"series": "Capture at the (+2/+1) level of Ga_Zn in wurtzite ZnO, alone and with a neighbouring defect", "what_changes": "the neighbour", "about": "These values are gathered from the members' own records, and the series may have further members that aren't given here. A pair of members is compared in the methods that have both. The methods disagree on it if two put it in opposite orders, each by more than any stated margin, and it's otherwise too close to tell if one is within that margin. Signs are counted likewise. A percentage is null where the mean size is within the margin. Agreement between methods doesn't show that they're right.", "quantities": [{"quantity": "the level above the valence band, in eV", "methods_and_checks": ["DFT, in supercells of 120 to 224 sites, with the screened hybrid HSE06, r²SCAN with 1/ε∞ of exact exchange (DD-r²SCAN), the middle-range hybrid HISS and plain r²SCAN. Each has its own band edges and its own curves, along the line between the two charges' minima. A small v is a vacancy. HSE06's levels passed their lab check, missing 55 measured ones, mostly in Si, Ge and GaN, by 0.13 eV on average (10% of the gap), while HISS's and r²SCAN's failed it. HSE06's differences within a host missed by 0.14 eV, nearly their own mean size, its only three in oxides were about 0.4 eV too shallow, and no gate oxide or silicon nitride was checked."], "members": [{"member": "Ga_Zn–v_O", "note": "+2 is never the stable charge. Its own record has further notes. It's outside the gap in r²SCAN.", "HSE06": 0.82, "DD-r²SCAN": 1.4, "HISS": 1.47, "r²SCAN": -0.04}, {"member": "Ga_Zn–Sn_Zn", "note": "+2 is never the stable charge. Its own record has further notes.", "HSE06": 1.97, "DD-r²SCAN": 2.39, "HISS": 2.49}], "agreement": {"margin": 0.03, "all methods": {"on_each_member's_sign": {"agree": 1, "disagree": 1}, "on_each_pair's_order": {"agree": 1, "disagree": 0}}, "DD-r²SCAN against HSE06": {"on_each_member's_sign": {"agree": 2, "disagree": 0}, "on_each_pair's_order": {"agree": 1, "disagree": 0}, "mean_difference": 0.5, "mean_absolute_difference_as_percent_of_the_mean_size": 35.8, "mean_absolute_difference_in_changes_between_members_as_percent_of_their_mean_size": 13.9}, "HISS against HSE06": {"on_each_member's_sign": {"agree": 2, "disagree": 0}, "on_each_pair's_order": {"agree": 1, "disagree": 0}, "mean_difference": 0.585, "mean_absolute_difference_as_percent_of_the_mean_size": 41.9, "mean_absolute_difference_in_changes_between_members_as_percent_of_their_mean_size": 11.3}}}, {"quantity": "the mean of the two charges' relaxation energies, in eV", "methods_and_checks": ["DFT, in supercells of 120 to 224 sites, with the screened hybrid HSE06, r²SCAN with 1/ε∞ of exact exchange (DD-r²SCAN), the middle-range hybrid HISS and plain r²SCAN. Each has its own band edges and its own curves, along the line between the two charges' minima. A small v is a vacancy. These missed their lab check: 20 in HSE06, mostly in GaN, were too large by 0.17 eV on average (53% of their mean), as an offset and not a factor, though changes within a host were good to 28%."], "members": [{"member": "Ga_Zn–v_O", "note": "+2 is never the stable charge. Its own record has further notes. r²SCAN's rests on an extended curve.", "HSE06": 1.11, "DD-r²SCAN": 1.18, "HISS": 1.27, "r²SCAN": 0.91}, {"member": "Ga_Zn–Sn_Zn", "note": "+2 is never the stable charge. Its own record has further notes. HSE06's, DD-r²SCAN's and HISS's rest on an extended curve.", "DD-r²SCAN": 1.0, "HISS": 1.13}]}, {"quantity": "the classical barrier to capturing an electron, in eV, where the level is in the gap and the curves give one under 2.5", "methods_and_checks": ["DFT, in supercells of 120 to 224 sites, with the screened hybrid HSE06, r²SCAN with 1/ε∞ of exact exchange (DD-r²SCAN), the middle-range hybrid HISS and plain r²SCAN. Each has its own band edges and its own curves, along the line between the two charges' minima. A small v is a vacancy. These missed their lab check: half of 16 in HSE06 were 0.12 to 2.3 eV where the measured activation energy is under 0.09, so a high one doesn't show that the real capture is slow."], "members": [{"member": "Ga_Zn–v_O", "note": "+2 is never the stable charge. Its own record has further notes."}, {"member": "Ga_Zn–Sn_Zn", "note": "+2 is never the stable charge. Its own record has further notes. HSE06's, DD-r²SCAN's and HISS's rest on an extended curve.", "HSE06": 0.0, "DD-r²SCAN": 0.06, "HISS": 0.01}]}, {"quantity": "the classical barrier to capturing a hole, in eV, where the level is in the gap and the curves give one under 2.5", "methods_and_checks": ["DFT, in supercells of 120 to 224 sites, with the screened hybrid HSE06, r²SCAN with 1/ε∞ of exact exchange (DD-r²SCAN), the middle-range hybrid HISS and plain r²SCAN. Each has its own band edges and its own curves, along the line between the two charges' minima. A small v is a vacancy. These missed their lab check: half of 16 in HSE06 were 0.12 to 2.3 eV where the measured activation energy is under 0.09, so a high one doesn't show that the real capture is slow."], "members": [{"member": "Ga_Zn–v_O", "note": "+2 is never the stable charge. Its own record has further notes. DD-r²SCAN's rests on an extended curve.", "HSE06": 0.02, "DD-r²SCAN": 0.01, "HISS": 0.01}, {"member": "Ga_Zn–Sn_Zn", "note": "+2 is never the stable charge. Its own record has further notes. DD-r²SCAN's rests on an extended curve."}]}]}